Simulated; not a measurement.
{"formula": "Ta3Sb", "space_group": "Pm-3n", "property": "vacancy", "of": {"defect": "Ta vacancy", "charge": 0}, "method": {"name": "r²SCAN supercell, relaxed in a fixed cell", "program": "dft", "known_error": "In 25 pure metals the vacancy's energy was 0.3 eV from the measured one on average and up to 1.1 eV off; no alloy or metallic compound was checked, and of magnetic compounds only two oxides, whose O vacancies were 0.3 and 0.9 eV too high."}, "notes": ["It is in a supercell of 64 atoms that repeats every 10.5 Å.", "In the compound the chemical potential of Ta is at most its element's, and wherever it is lower, the vacancy costs less by as much.", "The values leave out spin–orbit coupling."], "values": {"formation_energy_with_its_atom_put_in_its_element_eV": 2.52, "the_same_with_no_atom_moved_eV": 2.73, "element_as": "bcc Ta (space group Im-3m)", "change_of_net_moment_muB": 0.0}, "structure": {"cell": {"a": 5.27}, "sites": [["Ta", "6c", 0.25, 0, 0.5], ["Sb", "2a", 0, 0, 0]], "relaxed_in": "r²SCAN", "starting_structure": "a measured one from the Crystallography Open Database"}, "ground_state": {"method": "r²SCAN", "program": "dft", "energy_above_hull_meV_per_atom": 0, "magnetic_order": "none"}, "notes_on_the_results": {"notes": ["Relaxing moves the nearest atoms: 2 Ta by 0.07 Å inwards; 4 Sb by 0.06 Å inwards.", "A learned potential (PET-OMat) gave DFT its first guess, and found no other low minimum by pushing the atoms around this vacancy."]}, "run_times": {"this_property": ["The learned potential PET-OMat, relaxations of a supercell with a vacancy (63 atoms, 1 defect position): 27 s on 16 vCPUs (Intel Xeon).", "r²SCAN relaxation in a fixed cell, 2 runs (3×3×3 k-mesh): 56 s (64 atoms, 4 steps) and 91 s (63 atoms, 6 steps) on 16 vCPUs (AMD EPYC).", "r²SCAN single point, 4 runs (63 atoms): from 44 s (3×3×3 k-mesh) to 2.0 min (128 k-points) on 16 vCPUs (AMD EPYC), summing to 5.5 min.", "r²SCAN single point, 2 runs (8 atoms): 9 s (6×6×6 k-mesh) and 14 s (1,024 k-points) on 4 vCPUs (AMD EPYC).", "Together these used 2.3 vCPU-hours.", "Its runs, timed or not, include those on the perfect crystal, but not any shared ones behind its element's energy."]}}